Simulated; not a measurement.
{"formula": "BaLaMgNbO6", "space_group": "F-43m", "property": "elastic stiffness", "method": {"name": "r²SCAN, from the stresses under small strains with the atoms relaxed, at 0 K", "program": "dft", "known_error": "In our tests of r²SCAN on semiconductors and insulators without moments, the bulk modulus was typically 6% from the measured one (167 crystals), and the shear modulus 4%, mostly too high (57)."}, "notes": ["The remaining notes are on the crystal's structure and ground state.", "In a wide-gap oxide of Ti, V, Nb, Ta, Mo or W, the gap in r²SCAN is typically 0 to 15% below the measured edge of absorption, by our tests."], "caution": "Some of these results are doubtful; see the notes after them.", "structure": {"cell": {"a": 8.046}, "sites": [["Ba", "4a", 0, 0, 0], ["La", "4b", 0.5, 0.5, 0.5], ["Mg", "4c", 0.25, 0.25, 0.25], ["Nb", "4d", 0.75, 0.75, 0.75], ["O", "24g", 0.5042, 0.25, 0.25]], "relaxed_in": "r²SCAN", "starting_structure": "a calculated one from the Alexandria database"}, "values": {"bulk_modulus_GPa": null, "shear_modulus_GPa": null, "young_modulus_GPa": null, "poisson_ratio": null, "elastically_stable": null, "elastic_constants_GPa": null, "density_g_per_cm3": 6.24}, "ground_state": {"method": "r²SCAN", "program": "dft", "energy_above_hull_meV_per_atom": 61, "magnetic_order": "none"}, "notes_on_the_results": {"notes": ["A strain of about 1% moves atoms by up to 0.30 Å, and that cell ends about 7 meV per atom below the relaxed crystal. So the crystal is unstable, or only a small barrier keeps it from a lower structure, and there are no reliable elastic constants. Atoms of the site La move furthest, one of them roughly along b, under the strain ε₂ = +1%, ε₅ = +1.5%.", "A linear fit to the stresses all the same gives, in GPa, C₁₁ = 214, C₁₂ = 72.9, C₄₄ = 65.5 (atoms relaxed under strains of about 1%). Hill's mean of those gives a bulk modulus of 120 GPa and a shear modulus of 67.4 GPa. These numbers may be far off, and don't count as results.", "That fit includes the lower structure's stress, so its numbers aren't this crystal's."]}, "run_times": {"this_property": ["r²SCAN relaxation in a fixed cell for the elastic constants, 2 runs (10 atoms, 5×5×5 k-mesh, 8 steps): 36 to 38 s each on 4 vCPUs (Intel Xeon)."]}}